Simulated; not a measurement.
{"formula": "Ba2Al7Sn", "space_group": "P-4m2", "property": "electric field gradients and quadrupole couplings", "method": {"name": "r²SCAN", "program": "dft", "known_error": "In our tests on 74 crystals, 83 quadrupole couplings of various elements lay typically 10% from the measured ones, and within 25% four times in five, though small ones can be far off."}, "notes": ["The gradients are for atoms at rest. Vzz is the tensor's principal value of largest size. A coupling is the size of eQVzz/h, for the isotope's tabulated quadrupole moment Q (Stone, IAEA, INDC(NDS)-0833, 2021). A site's number counts its element's sites in the structure's order.", "Spin–orbit coupling is left out, which can move the gradients at and beside Sn. In our tests it moved some heavy elements' by next to nothing, and Bi's in Bi₂Se₃ by over half."], "caution": "Some of these results are doubtful; see the notes after them.", "values": {"sites": {"Ba": {"Vzz_1e21_V_per_m2": 2.8, "asymmetry": 0.59, "isotope": "137Ba", "quadrupole_coupling_size_MHz": 16.0, "highest_NQR_line_MHz": 8.43}, "Al1": {"Vzz_1e21_V_per_m2": -2.03, "asymmetry": 0.0, "Vzz_axis": "along c", "isotope": "27Al", "quadrupole_coupling_size_MHz": 7.19, "highest_NQR_line_MHz": 2.16}, "Al2": {"Vzz_1e21_V_per_m2": -2.13, "asymmetry": 0.0, "Vzz_axis": "along c", "isotope": "27Al", "quadrupole_coupling_size_MHz": 7.56, "highest_NQR_line_MHz": 2.27}, "Al3": {"Vzz_1e21_V_per_m2": -2.29, "asymmetry": 0.0, "Vzz_axis": "along c", "isotope": "27Al", "quadrupole_coupling_size_MHz": 8.11, "highest_NQR_line_MHz": 2.43}, "Al4": {"Vzz_1e21_V_per_m2": 1.54, "asymmetry": 0.34, "Vzz_axis": "at right angles to c", "isotope": "27Al", "quadrupole_coupling_size_MHz": 5.47, "highest_NQR_line_MHz": 1.61}, "Al5": {"Vzz_1e21_V_per_m2": -0.15, "asymmetry": 0.2, "Vzz_axis": "along c (towards a neighbouring Al)", "isotope": "27Al", "quadrupole_coupling_size_MHz": 0.547, "highest_NQR_line_MHz": 0.163}, "Sn": {"Vzz_1e21_V_per_m2": -14.3, "asymmetry": 0.0}}}, "structure": {"cell": {"a": 4.689, "c": 11.182}, "sites": [["Ba", "2g", 0, 0.5, 0.2455], ["Al", "1a", 0, 0, 0], ["Al", "1b", 0.5, 0.5, 0], ["Al", "1c", 0.5, 0.5, 0.5], ["Al", "2g", 0, 0.5, 0.6344], ["Al", "2g", 0, 0.5, 0.8739], ["Sn", "1d", 0, 0, 0.5]], "relaxed_in": "r²SCAN", "starting_structure": "a calculated one from the Alexandria database"}, "ground_state": {"method": "r²SCAN", "program": "dft", "energy_above_hull_meV_per_atom": 29, "magnetic_order": "none"}, "notes_on_the_results": {"notes": ["At Al5, a coarser mesh of k-points changes the gradient by 16%.", "By Löwdin's projections, Al1's p orbital along the axis of Vzz holds 0.78 electrons, and the two across it 0.64 each on average; Al2's p orbital along the axis of Vzz holds 0.78 electrons, and the two across it 0.64 each on average; Al3's p orbital along the axis of Vzz holds 0.78 electrons, and the two across it 0.62 each on average. These counts move charge from anions to cations, so they compare only between sites with like neighbours, and to about 0.03 electron. In our tests an imbalance of under 0.2 electron followed the gradient poorly.", "At Ba and Sn, a coarser mesh of k-points may change the gradient by up to a quarter, or by 0.04 × 10²¹ V/m² where it is small."]}, "run_times": {"this_property": ["r²SCAN single point with electric field gradients, 2 runs (10 atoms): 8 s (768 k-points) and 13 s (1,620 k-points) on 16 vCPUs (AMD EPYC).", "r²SCAN single point (10 atoms, 384 k-points): 19 s on 4 vCPUs (AMD EPYC).", "Together these used 6.9 vCPU-minutes."]}}